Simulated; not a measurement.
{"fragment": "CHCHN", "formula": "C2H2N", "face": "NiSi₂(111)", "about": "Part of a network of reactions for the thermal atomic layer deposition of NiSi2 on itself. The slab was cut from the crystal at rev-vdW-DF2's lattice (a = 5.437 Å), and is 10.9 Å thick, with its lowest 50% of atoms held and Si outermost. In rev-vdW-DF2 it had the lowest surface energy of 18 endings of 9 low-index faces that aren't polar, each in its smallest cell, at chemical potentials midway between those of the film's equilibria with its two neighbouring solids. In rev-vdW-DF2's tests of this slab with Cl, CO and an adatom, a finer k-mesh than the energies' moved an energy of adsorption by up to 0.02 eV (2.5%), a wider cell (where the site was the same) by 0.009 eV (1.1%), and more held layers by 0.01 eV (1.2%), where the percentages are of those energies' mean size.", "method": "Plane-wave PAW DFT. rev-vdW-DF2 made the structures and vibrations, from starts that learned potentials proposed, and r²SCAN+rVV10, optB88-vdW and RPBE are single points on those structures. optB88-vdW is close kin to rev-vdW-DF2, so their agreement shows little, and RPBE has no dispersion, so it binds large fragments too weakly. A star marks what is adsorbed. Each fragment is alone in its cell on a clean face, where a film that grows is crowded and rough. Energies are electronic, with no zero-point energy unless they say so. The slab is Ni36Si72, with its lowest 54 atoms held, in a cell of 1.15 nm² by 27.5 Å, with a dipole correction. Its k-mesh is 2×2 shifted for structures and 3×3 shifted for energies, which are extrapolated from a Gaussian smearing of 0.2 eV. Each energy had a search for lower electronic states. rev-vdW-DF2's also tested for a magnet, and the other methods have spin only where it found one. Free molecules and solids were relaxed in rev-vdW-DF2 too, in cells and meshes of their own, and each method has one cutoff for them and the slab. Atoms count as bonded within 1.22 times the sum of their covalent radii plus 0.1 Å, and hollows of different stacking aren't told apart. Wavenumbers are with the slab held still, so by the reduced mass the stretch of a bond to one of its atoms is too low, by up to about half where that atom is much the lighter.", "search": "The learned potential PET-MAD relaxed 112 starts, which were made by docking it at random sites. It then tried 64 changes to the lowest. Another learned potential relaxed 144 more starts. DFT relaxed 4 of the proposed structures.", "known_errors": ["Against 9 binding energies of H, O and small molecules on Ru, Rh and Ir, derived from measurements, the mean absolute error was 0.33 eV (29% of the mean size) in rev-vdW-DF2, 0.49 (43%) in r²SCAN+rVV10, 0.33 (29%) in optB88-vdW and 0.29 (25%) in RPBE. In rev-vdW-DF2, all of them were too strong. RPBE's error is mostly that of NH₃ and two alkanes, which it binds too weakly or not at all. In rev-vdW-DF2, 7 differences between them of over 0.2 eV (0.61 on average) were 25% off, and 100% had the right sign. So rev-vdW-DF2 missed our pass mark (0.2 eV and 25%, with differences under 50% off and 85% right in sign). Trends between faces are barely tested. No measured case had a halogen, a precursor or a large ligand, or was on Mo or a compound.", "A random 75 early fragments were searched again, about three times as hard and from another seed. In rev-vdW-DF2 that found a state over 0.1 eV lower (3% of a mean formation energy) in 6 of them, by at most 0.8 eV. The larger ones among them had had about 50 to 65 starts on PET-MAD, where later ones have 112."], "first_starts_that_became_something_else_on_PET-MAD": {"cyclo[CHCHN]*": 9, "CHCN* + H*": 4, "CH2CN*": 1}, "formation_energy_eV": {"reaction": "2 CH4(g) + NH3(g) → CHCHN* + 4.5 H2(g)", "rev-vdW-DF2": 2.86, "r²SCAN+rVV10": 3.19, "optB88-vdW": 2.73, "RPBE": 3.77, "range": "1.04 eV, 33% of their mean size (0.46 eV without RPBE)", "signs": "agree"}, "in_rev-vdW-DF2": {"bonded": "C to 1 Si; N to 1 Ni and 1 Si", "bonds_to_the_slab_Å": {"C1–Si(s)": [1.85], "N5–Si(s)": [1.72], "N5–Ni(s)": [2.04]}, "own_bonds_Å": {"C1–H2": 1.09, "C1–C3": 1.37, "C3–H4": 1.1, "C3–N5": 1.37}, "bader_charge_e": -1.78, "bader_charges_e": {"C1": -0.77, "H2": 0.04, "C3": 0.43, "H4": 0.05, "N5": -1.53}, "work_function_eV": {"clean": 4.74, "with_it": 4.61}, "d_band_centre_of_the_bonded_atoms_when_clean_eV": -2.67, "largest_move_of_a_slab_atom_Å": 0.12, "poses_and_their_eV_above_it_on_the_structures_mesh": [["C to 1 Si; N to 1 Ni and 1 Si", 0.0], ["C to 1 Ni and 1 Si; N to 1 Si", 0.04], ["C to 1 Si; N to 1 Ni and 2 Si", 0.09]], "structure_Å": "C1 0.00 0.00 1.79; H2 -0.02 0.75 2.58; C3 -0.48 -1.26 2.02; H4 -0.94 -1.51 2.99; N5 -0.43 -2.28 1.11; Si(s) 0.37 0.39 0.03; Ni(s) 0.35 -1.84 -0.73; Si(s) -1.61 -3.01 0.10"}, "run_times": ["a search for a fragment's poses with the learned potential PET-MAD (113 atoms): 544 s on 16 vCPUs (AMD EPYC).", "relaxations with a learned potential, and not DFT (113 atoms): 20 s on one shared H100.", "rev-vdW-DF2 relaxation of a slab, 5 runs (108 to 113 atoms): 33 to 262 s each on 16 vCPUs (AMD EPYC, Intel Xeon).", "rev-vdW-DF2 single point on a slab, with a search for lower electronic states, 4 runs (108 to 113 atoms): 26 to 897 s each on 16 vCPUs (AMD EPYC, Intel Xeon).", "r²SCAN+rVV10 single point on a slab, with a search for lower electronic states, 2 runs (108 to 113 atoms): 128 to 158 s each on 16 vCPUs (AMD EPYC).", "optB88-vdW single point on a slab, with a search for lower electronic states, 2 runs (108 to 113 atoms): 47 to 55 s each on 16 vCPUs (AMD EPYC).", "RPBE single point on a slab, with a search for lower electronic states, 2 runs (108 to 113 atoms): 45 to 49 s each on 16 vCPUs (AMD EPYC).", "rev-vdW-DF2 force constants of an adsorbate by finite differences in the DFT code (113 atoms): 524 s on 16 vCPUs (AMD EPYC)."]}